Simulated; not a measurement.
{"formula": "Pd2MnAl", "space_group": "Fm-3m", "property": "relaxed structure and formation energy", "method": {"name": "r²SCAN", "program": "dft", "known_error": "On magnetic metals in our tests, it missed measured formation enthalpies by 0.08 eV per atom and volumes by 2% on average."}, "notes": ["A learned potential took the relaxation's first steps, and DFT finished it. No distortion of lower symmetry was looked for, except any that an order of spins or orbitals brings, so the crystal may be unstable against one.", "The hull is built from a list of measured and predicted phases of these elements, in the same method. Most of those were relaxed by a learned potential and then loosely by DFT, which in a few left the potential's cell as it was.", "In our tests the cohesive energies of 22 transition metals missed by 0.4 eV per atom on average, and a compound carries its elements' errors in proportion.", "The states at the Fermi level are averaged over about 0.1 eV.", "Our list of phases has no other structure of this formula, so none was compared.", "r²SCAN can give a metal moments that are too large, or that the real one lacks, and can choose the wrong order."], "caution": "Some of these results are doubtful; see the notes after them.", "values": {"formation_energy_eV_per_atom": -0.719, "energy_above_hull_meV_per_atom": 17, "cohesive_energy_eV_per_atom": 4.47, "band_gap_eV": 0.0, "states_at_fermi_level_per_eV_per_atom": 0.41, "unenhanced_sommerfeld_coefficient_mJ_per_K2_per_mol_of_atoms": 0.97, "density_g_per_cm3": 8.41, "volume_Å3_per_atom": 14.54, "magnetic_order": "ferromagnetic", "kind_of_order_is_decided_in_this_method": false, "net_moment_μB_per_formula_unit": 4.37, "dimensions_of_bonding": 3, "is_polar": false, "nearest_neighbours_Å": {"Pd–Al": 2.66, "Pd–Mn": 2.66}, "neighbours": {"Pd": "4 Al at 2.66 Å, 4 Mn at 2.66 Å and 6 Pd at 3.08 Å", "Mn": "8 Pd at 2.66 Å and 6 Al at 3.08 Å", "Al": "8 Pd at 2.66 Å and 6 Mn at 3.08 Å"}, "lowest_mixture_of_other_formulas": [{"formula": "PdAl", "space_group": "P2_13", "share_of_atoms": 0.5, "formation_energy_eV_per_atom": -0.926, "structure_is_from": "the Materials Project"}, {"formula": "MnPd", "space_group": "P4/mmm", "share_of_atoms": 0.5, "formation_energy_eV_per_atom": -0.544, "structure_is_from": "the Materials Project"}], "energy_above_that_mixture_meV_per_atom": 17}, "structure": {"cell": {"a": 6.151}, "sites": [["Pd", "8c", 0.25, 0.25, 0.25], ["Mn", "4a", 0, 0, 0], ["Al", "4b", 0.5, 0.5, 0.5]], "relaxed_in": "r²SCAN", "before_relaxation": {"source": "a calculated one from the Materials Project", "space_group": "Fm-3m", "cell": {"a": 6.187}, "sites": [["Pd", "8c", 0.25, 0.25, 0.25], ["Mn", "4a", 0, 0, 0], ["Al", "4b", 0.5, 0.5, 0.5]]}}, "notes_on_the_results": {"notes": ["The formation energy is relative to fcc Pd (ferromagnetic in r²SCAN, unlike the real metal; the moments lower it by about 10 meV per atom), antiferromagnetic δ-Mn (lower in r²SCAN than its usual form) and fcc Al.", "The relaxed crystal is itself among the listed phases, one from the Materials Project, and the Materials Project or the COD lists a sample in its space group.", "The magnetic order is undecided, since the lowest states are too close to rank with confidence."]}, "run_times": {"relaxation_and_ground_state": ["r²SCAN single point, 5 runs (spin-polarised): from 5 s (4 atoms, 6×6×6 k-mesh) to 19 s (8 atoms, 512 k-points, light settings) on 4 vCPUs (AMD EPYC), summing to 54 s.", "r²SCAN single point, 4 runs (spin-polarised): from 10 s (16 atoms, 256 k-points, light settings) to 28 s (16 atoms, 1,024 k-points) on 16 vCPUs (AMD EPYC), summing to 68 s.", "r²SCAN relaxation (4 atoms, 9×9×9 k-mesh, spin-polarised, 4 steps): 18 s on 4 vCPUs (AMD EPYC).", "r²SCAN relaxation, 3 runs (spin-polarised): from 15 s (4 atoms, 15×15×15 k-mesh, 3 steps) to 47 s (16 atoms, 200 k-points, 5 steps) on 16 vCPUs, summing to 1.8 min.", "r²SCAN single point with band energies (4 atoms, 16×16×16 k-mesh, bands at 132 k-points, spin-polarised): 31 s on 4 vCPUs (AMD EPYC).", "Together these used 53 vCPU-minutes."]}}